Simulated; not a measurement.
{"formula": "SrMg2Ga6", "space_group": "Immm", "property": "relaxed structure and formation energy", "method": {"name": "r²SCAN", "program": "dft", "known_error": "On alloys and other crystals with few anions or none in our tests, it missed measured formation enthalpies by 0.05 eV per atom and volumes by 1.5% on average. Its competing phases and elements may have used any of our builds. Put on one zero, their energies agreed within 0.13 meV per atom in nine of ten, but about one magnetic run in fifty ended in another state."}, "notes": ["A learned potential took the relaxation's first steps, and DFT finished it. No distortion of lower symmetry was looked for, except any that an order of spins or orbitals brings, so the crystal may be unstable against one.", "The hull is built from a list of measured and predicted phases of these elements, in the same method. Most of those were relaxed by a learned potential and then loosely by DFT, which in a few left the potential's cell as it was.", "The states at the Fermi level are averaged over about 0.1 eV.", "A label such as Ga1 counts that element's sites, in the structure's order.", "The formation energy is relative to fcc Sr (ferromagnetic in r²SCAN, unlike the real metal; the moments lower that metal by about 8 meV per Sr atom), hcp Mg and α-Ga.", "Our list of phases has no other structure of this formula, so none was compared."], "values": {"formation_energy_eV_per_atom": -0.299, "energy_above_hull_meV_per_atom": 44, "cohesive_energy_eV_per_atom": 2.77, "band_gap_eV": 0.0, "states_at_fermi_level_per_eV_per_atom": 0.27, "unenhanced_sommerfeld_coefficient_mJ_per_K2_per_mol_of_atoms": 0.63, "density_g_per_cm3": 4.9, "volume_Å3_per_atom": 20.9, "magnetic_order": "none", "dimensions_of_bonding": 3, "is_polar": false, "nearest_neighbours_Å": {"Ga–Ga": 2.49, "Mg–Ga": 2.68, "Sr–Ga": 3.21}, "neighbours": {"Sr": "12 Ga (4 at 3.21 and 8 at 3.46 Å)", "Mg": "10 Ga (2 at 2.68, 4 at 2.86 and 4 at 3.20 Å) and 1 Mg at 2.92 Å", "Ga1": "3 Ga (1 at 2.49 and 2 at 2.54 Å), 4 Mg at 2.86 Å and 2 Sr at 3.21 Å", "Ga2": "4 Ga (1 at 2.54, 2 at 2.66 and 1 at 2.84 Å), 3 Mg (1 at 2.68 and 2 at 3.20 Å) and 2 Sr at 3.46 Å"}, "shortest_distances_of_other_pairs_Å": {"Sr–Mg": 3.94}, "lowest_mixture_of_other_formulas": [{"formula": "SrGa4", "space_group": "I4/mmm", "share_of_atoms": 0.556, "formation_energy_eV_per_atom": -0.479, "structure_is_from": "the Materials Project"}, {"formula": "MgGa", "space_group": "Cmcm", "share_of_atoms": 0.444, "formation_energy_eV_per_atom": -0.173, "structure_is_by_analogy": true}], "energy_above_that_mixture_meV_per_atom": 44}, "structure": {"cell": {"a": 4.236, "b": 7.322, "c": 12.128}, "sites": [["Sr", "2a", 0, 0, 0], ["Mg", "4j", 0.5, 0, 0.3798], ["Ga", "4h", 0, 0.1703, 0.5], ["Ga", "8l", 0, 0.3058, 0.3075]], "relaxed_in": "r²SCAN", "before_relaxation": {"source": "a calculated one from the Alexandria database", "space_group": "Immm", "cell": {"a": 4.238, "b": 7.396, "c": 12.404}, "sites": [["Sr", "2a", 0, 0, 0], ["Mg", "4j", 0.5, 0, 0.3799], ["Ga", "4h", 0, 0.1712, 0.5], ["Ga", "8l", 0, 0.3069, 0.3079]]}}, "notes_on_the_results": {"notes": ["No moments survive from a start with parallel spins.", "Its electrons could fill whole bands, but these overlap the next by at least 1.74 eV."]}, "run_times": {"relaxation_and_ground_state": ["The learned potential PET-MAD, first guess at the structure, which DFT may not use (9 atoms): 14 s on 4 vCPUs (AMD EPYC).", "r²SCAN single point, 4 runs (9 atoms): from 7 s (192 k-points, light settings) to 16 s (480 k-points) on 4 vCPUs (AMD EPYC), summing to 46 s.", "r²SCAN relaxation (9 atoms, 225 k-points, 5 steps): 8 s on 16 vCPUs (AMD EPYC).", "r²SCAN single point with band energies (9 atoms, 240 k-points, bands at 193 k-points): 12 s on 16 vCPUs (AMD EPYC).", "Together these used 9.3 vCPU-minutes."]}}